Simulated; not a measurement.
{"material": "amorphous Si₇₅Ca₂₅ oxide", "nominal_atomic_percent": {"Ca": 9.09, "O": 63.64, "Si": 27.27}, "how_its_cells_were_made": "The learned potential PET-MAD-S 1.6 cooled 6 melts of about 99 atoms (starting temperature 4000 to 4400 K) at 88 to 98 K/ps, with its pressure corrected to DFT's, to 45% of their starting temperature, and then to 300 K in a few ps. VASP, in r²SCAN+rVV10 without spin, then relaxed each glass's atoms and volume at 0 K. Springs kept the hot anions from pairing. So fast a quench leaves more disorder than a real glass has, and the composition may really crystallise or unmix.", "cell": "Number 3 of 6. One cell's values scatter about the glass's.", "atoms_in_the_cell": {"Ca": 9, "O": 63, "Si": 27}, "structure": {"method": "A learned potential's quench, last relaxed in r²SCAN+rVV10 by our DFT code.", "cubic_cell_side_angstrom": 11.399, "positions_angstrom": {"Ca": [[6.72, 5.08, 1.59], [6.32, 0.83, 8.22], [2.04, 1.27, 2.67], [1.32, 0.29, 7.28], [5.87, 10.3, 5.6], [1.3, 3.17, 5.59], [6.45, 8.53, 2.25], [3.83, 3.99, 2.86], [3.39, 8.29, 7.25]], "O": [[10.97, 5.01, 2.29], [3.85, 1.79, 10.74], [1.85, 0.81, 9.24], [8.84, 5.16, 10.28], [8.04, 7.01, 1.84], [8.55, 2.91, 0.08], [10.99, 3.82, 0.07], [5.95, 5.87, 5.99], [5.89, 10.63, 9.64], [6.37, 5.99, 10.51], [1.91, 7.59, 10.01], [2.91, 6.12, 3.3], [5.16, 0.93, 6.21], [1.67, 3.43, 1.88], [0.52, 1.37, 4.26], [3.53, 9.82, 5.48], [8.32, 7.68, 10.06], [4.28, 8.34, 3.34], [3.71, 5.94, 10.72], [5.22, 10.03, 0.91], [0.6, 5.95, 4.52], [1.56, 9.39, 8.11], [4.49, 1.06, 1.75], [10.34, 7.43, 3.11], [9.29, 9.93, 10.51], [5.85, 4.58, 3.65], [1.73, 0.57, 0.43], [7.41, 6.27, 8.1], [8.27, 0.85, 9.84], [5.88, 10.57, 3.3], [1.81, 8.39, 4.01], [3.23, 10.57, 2.88], [9.79, 4.2, 6.76], [3.44, 10.52, 10.54], [0.05, 2.22, 7.13], [5.82, 8.33, 6.84], [2.8, 7.65, 1.14], [4.88, 3.52, 5.93], [8.42, 0.38, 1.03], [4.85, 6.57, 8.41], [6.33, 1.56, 11.3], [0.73, 9.81, 10.71], [10.0, 3.14, 9.2], [10.11, 0.16, 5.72], [1.33, 5.64, 0.39], [8.86, 9.45, 2.19], [5.16, 6.61, 1.75], [10.2, 7.89, 0.49], [9.69, 2.66, 4.63], [4.93, 8.27, 10.43], [2.68, 6.7, 5.94], [8.81, 1.82, 7.32], [10.0, 11.05, 8.2], [10.99, 10.89, 1.46], [7.49, 3.81, 5.53], [10.85, 8.12, 9.31], [7.66, 10.96, 6.85], [2.76, 1.98, 6.64], [9.43, 5.27, 4.38], [5.06, 3.55, 1.04], [10.75, 0.67, 10.57], [3.45, 2.23, 4.22], [9.49, 0.44, 3.32]], "Si": [[4.95, 6.7, 10.04], [4.76, 10.93, 2.24], [10.08, 2.84, 7.63], [10.68, 5.92, 3.58], [9.59, 11.3, 9.73], [9.71, 8.37, 10.42], [3.79, 7.14, 2.33], [7.91, 1.43, 11.33], [0.62, 4.42, 1.19], [0.95, 8.79, 9.44], [4.09, 2.06, 5.74], [2.39, 6.72, 11.27], [9.65, 3.78, 10.61], [9.45, 10.97, 1.98], [4.93, 9.9, 10.64], [2.75, 0.6, 10.47], [6.07, 6.82, 7.28], [0.37, 11.17, 0.06], [3.15, 9.35, 4.03], [2.0, 6.82, 4.54], [4.93, 2.08, 0.51], [9.07, 0.23, 6.95], [9.06, 3.99, 5.32], [10.35, 1.18, 4.47], [6.02, 4.44, 5.23], [7.77, 6.23, 9.68], [9.37, 7.88, 1.89]]}}, "density": {"method": "The volume that VASP's r²SCAN+rVV10 gave after the learned potential's quench.", "known_error": "It was 4% from the measured density (root mean square) in 45 oxide glasses and dense films.", "g_per_cm3": 2.38}, "thermal_conductivity": {"method": "Calculated by the harmonic theory of Allen and Feldman, in r²SCAN+rVV10 without spin, by our plane-wave PAW DFT code. That relaxed the cell's atoms again at its volume, to 0.003 eV/Å, and found its force constants by perturbation theory, at 500 eV and Γ. They were interpolated to 4×4×4 wavevectors, with the long-ranged forces of the Born charges. A mode's diffusivity sums its couplings to the others by the heat flux, and we gave that sum's delta function a Gaussian's standard deviation of 1.4 meV, which is four spacings of the lower half of the modes. The modes have Bose–Einstein statistics, and the structure is frozen at every temperature. Anharmonicity, the long free paths of sound waves, any electrons' heat and a film's interfaces are left out.", "known_error": "It usually reads low, and it failed its check on films. For about 55 bulk oxide glasses at room temperature, it gave a median 0.8 of the measured value, and 0.65 to 1.1 for eight in ten. About a quarter of those were measured as diffusivities, which we multiplied by our own heat capacities. For 19 oxide and nitride films the median was 0.8 too, but that range was 0.5 to 1.6, and it predicted the changes between one laboratory's films no better than assuming none. In–Zn and In–Ga–Zn oxides read 0.45 to 0.75, and no oxide of Hf or Zr could be checked. Other temperatures are nearly unchecked, and the cold values can be much lower still, as Si₃N₄'s was at 100 K.", "at_300_k_w_per_m_k": 0.814, "along_x_y_and_z_at_300_k_w_per_m_k": [0.884, 0.779, 0.778], "by_temperature_w_per_m_k": {"100 K": 0.434, "150 K": 0.589, "200 K": 0.691, "250 K": 0.761, "300 K": 0.814, "400 K": 0.885, "500 K": 0.929, "600 K": 0.959}}, "dielectric_response": {"method": "Perturbation theory in r²SCAN+rVV10 by our DFT code, on a shifted 2×2×2 mesh, with the ions' part from the harmonic modes at Γ. One soft mode can dominate that part in a cell.", "known_error": "These weren't themselves checked against measurements. In 356 oxide cells both constants were a median 2% above those of a method in VASP, whose static constant erred by about 25% against measured oxides. That one was 1.6 to 1.8 times too high for five of nine films with much La or Zr, and only 0.4 to 0.6 of the four highest measured constants, those of Nb₂O₅, SrTa₂O₆, LaLuO₃ and a bismuth borate.", "electronic_dielectric_constant": 2.32, "static_dielectric_constant": 5.31, "mean_born_charges_e": {"Ca": 2.3, "O": -1.68, "Si": 3.15}}, "run_times": ["r²SCAN+rVV10 relaxation, perturbation theory with a field and Allen–Feldman sums in our DFT code (99 atoms): 467 s on 16 vCPUs (AMD EPYC)."]}